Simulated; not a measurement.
{"formula": "Sr2EuPtO6", "space_group": "P2_1/c", "property": "relaxed structure and formation energy", "method": {"name": "r²SCAN", "program": "our DFT code", "known_error": "On oxides and halides in our tests, it missed measured formation enthalpies by 0.07 eV per atom and volumes by 1% on average. Its competing phases and elements may have used any of our builds. Put on one zero, their energies agreed within 0.13 meV per atom in nine of ten, but about one magnetic run in fifty ended in another state."}, "notes": ["A learned potential took the relaxation's first steps, and DFT finished it. No distortion of lower symmetry was looked for, except any that an order of spins or orbitals brings, so the crystal may be unstable against one.", "The values with spin–orbit coupling rest on a further run, with no atom moved and the spins started along c. All the others leave it out. In our tests on six compounds, our DFT code and VASP differed by 0.01 eV per atom on average in the coupling's effect on the formation energy.", "The hull is built from a list of measured and predicted phases of these elements, in the same method. Most of those were relaxed by a learned potential and then loosely by DFT, which in a few left the potential's cell as it was.", "In our tests the cohesive energies of 22 transition metals missed by 0.4 eV per atom on average, and a compound carries its elements' errors in proportion.", "A label such as O1 counts that element's sites, in the structure's order.", "Our list of phases has no other structure of this formula, so none was compared.", "r²SCAN can make the volume of a compound of divalent Eu 5% too small. It also binds trivalent Eu too weakly, by about 0.6 eV for each Eu atom beyond its usual error, in our test against measurement.", "The magnetic orders were compared without spin–orbit coupling, which is strong on Pt, and can change which is lowest.", "r²SCAN can give a metal moments that are too large, or that the real one lacks, and can choose the wrong order."], "caution": "Some of these results are doubtful; see the notes after them.", "values": {"formation_energy_eV_per_atom": -2.295, "energy_above_hull_meV_per_atom": 0, "cohesive_energy_eV_per_atom": 5.14, "band_gap_eV": 0.0, "states_at_fermi_level_per_eV_per_atom": 0.5, "unenhanced_sommerfeld_coefficient_mJ_per_K2_per_mol_of_atoms": 1.18, "density_g_per_cm3": 7.3, "volume_Å3_per_atom": 14.07, "magnetic_order": "ferrimagnetic", "kind_of_order_is_decided_in_this_method": true, "net_moment_μB_per_formula_unit": 5.0, "formation_energy_with_spin_orbit_eV_per_atom": -2.32, "band_gap_with_spin_orbit_eV": 0.0, "states_at_fermi_level_with_spin_orbit_per_eV_per_atom": 0.57, "dimensions_of_bonding": 3, "is_polar": false, "nearest_neighbours_Å": {"Pt–O": 1.98, "Eu–O": 2.25, "Sr–O": 2.52}, "neighbours": {"Sr": "8 O at 2.52 to 2.95 Å [2 more O at 3.34 to 3.35 Å]", "Eu": "6 O at 2.25 Å [EuO₆ octahedron]", "Pt": "6 O (4 at 1.98 and 2 at 2.00 Å) [PtO₆ octahedron]", "O1": "1 Pt at 1.98 Å, 1 Eu at 2.25 Å and 2 Sr at 2.52 and 2.64 Å", "O2": "1 Pt at 1.98 Å, 1 Eu at 2.25 Å and 3 Sr (1 at 2.56, 1 at 2.76 and 1 at 2.95 Å)", "O3": "1 Pt at 2.00 Å, 1 Eu at 2.25 Å and 3 Sr (1 at 2.54, 1 at 2.77 and 1 at 2.90 Å)"}, "shortest_distances_of_other_pairs_Å": {"Sr–Pt": 3.39, "Sr–Eu": 3.4}, "lowest_mixture_of_other_formulas": [{"formula": "Sr4PtO6", "space_group": "R-3c", "share_of_atoms": 0.471, "formation_energy_eV_per_atom": -2.488, "structure_is_from": "the Materials Project"}, {"formula": "Eu2Pt2O7", "space_group": "Fd-3m", "share_of_atoms": 0.314, "formation_energy_eV_per_atom": -1.911, "structure_is_from": "the Materials Project"}, {"formula": "EuO2", "space_group": "C2/m", "share_of_atoms": 0.129, "formation_energy_eV_per_atom": -2.653, "structure_is_by_analogy": true}, {"formula": "SrO2", "space_group": "C2/c", "share_of_atoms": 0.086, "formation_energy_eV_per_atom": -2.097, "structure_is_from": "OQMD"}], "energy_above_that_mixture_meV_per_atom": 0}, "structure": {"cell": {"a": 5.818, "b": 5.877, "c": 10.043, "beta": 124.98}, "sites": [["Sr", "4e", 0.2612, 0.0399, 0.7513], ["Eu", "2a", 0, 0, 0], ["Pt", "2d", 0.5, 0, 0.5], ["O", "4e", 0.1855, 0.021, 0.267], ["O", "4e", 0.2724, 0.698, 0.0412], ["O", "4e", 0.3493, 0.2271, 0.0443]], "relaxed_in": "r²SCAN", "before_relaxation": {"source": "a guess, made by putting other elements into another crystal's structure, and relaxing or resizing it with learned potentials", "space_group": "P2_1/c", "cell": {"a": 5.817, "b": 5.876, "c": 10.043, "beta": 124.87}, "sites": [["Sr", "4e", 0.2615, 0.0393, 0.7512], ["Eu", "2a", 0, 0, 0], ["Pt", "2d", 0.5, 0, 0.5], ["O", "4e", 0.186, 0.022, 0.2665], ["O", "4e", 0.2696, 0.6981, 0.0419], ["O", "4e", 0.3497, 0.227, 0.0437]]}}, "notes_on_the_results": {"notes": ["The states at the Fermi level are averaged over about 0.1 eV. Its bands overlap so little that this average may be what gives it most of them, so they and the Sommerfeld coefficient are only rough.", "Through its 8 O, Sr shares faces with 1 Eu and 1 Pt, edges with 4 Sr, 2 Eu and 2 Pt, and corners with 6 Sr, 1 Eu and 1 Pt. Through its 6 O, Eu shares faces with 2 Sr, edges with 4 Sr, and corners with 2 Sr and 6 Pt. Through its 6 O, Pt shares faces with 2 Sr, edges with 4 Sr, and corners with 2 Sr and 6 Eu.", "The formation energy is relative to fcc Sr (ferromagnetic in r²SCAN, unlike the real metal; the moments lower that metal by about 8 meV per Sr atom), distorted bcc Eu (antiferromagnetic in r²SCAN), fcc Pt and O₂ molecules.", "The SrO₂ in the mixture lies 9 meV per atom below a measured form, which is in space group I4/mmm (COD 1010114).", "The relaxed crystal is itself among the listed phases, one built by analogy with a form of Sr₂CePtO₆.", "Its Eu has a moment of about 6 μB, which marks it as trivalent, or nearly so. The real trivalent ion has no moment in its ground state, since its orbital moment, which is left out here, cancels its spin. r²SCAN also puts its one empty majority-spin 4f level at or just above the Fermi level, which closes any real gap or makes it far too narrow.", "It has no gap, as the valence and conduction bands overlap, by at least 0.08 eV. r²SCAN puts europium's filled 4f states too high, which often closes a gap, and then makes its magnetic order unreliable. In that functional the crystal's electrons nearly fill whole bands, so the real one may well be a semiconductor."]}, "run_times": {"relaxation_and_ground_state": ["The learned potential PET-OMat, first guess at the structure, which DFT may not use (20 atoms): 10 s on 4 vCPUs (AMD EPYC).", "Our DFT code, r²SCAN single point (20 atoms, 36 k-points, spin-polarised): 2.0 min on 4 vCPUs (AMD EPYC).", "Our DFT code, r²SCAN relaxation, 2 runs (20 atoms, 150 k-points, spin-polarised): 46 s (6 steps) and 84 s (7 steps) on 16 vCPUs (AMD EPYC).", "Our DFT code, r²SCAN single point, 21 runs (spin-polarised): from 9 s (20 atoms, 64 k-points, light settings) to 66 s (40 atoms, 32 k-points, light settings) on 16 vCPUs, summing to 9.5 min.", "Our DFT code, r²SCAN single point with band energies, 2 runs (20 atoms, 300 k-points, spin-polarised): 39 s (bands at 10 k-points) and 62 s (bands at 241 k-points) on 16 vCPUs (AMD EPYC).", "Our DFT code, r²SCAN single point with density of states (20 atoms, 64 k-points, 512-point k-mesh for the density of states, spin-polarised): 24 s on 16 vCPUs (AMD EPYC).", "Our DFT code, r²SCAN+SOC single point with density of states (20 atoms, 64 k-points, 512-point k-mesh for the density of states): 1.9 min on 16 vCPUs (AMD EPYC).", "Together these used 4.3 vCPU-hours."]}}